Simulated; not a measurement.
{"formula": "Y3PSe2", "space_group": "Immm", "property": "electric field gradients and quadrupole couplings", "method": {"name": "r²SCAN", "program": "dft", "known_error": "In our tests on 74 crystals, 83 quadrupole couplings of various elements lay typically 10% from the measured ones, and within 25% four times in five, though small ones can be far off."}, "notes": ["The gradients are for atoms at rest. Vzz is the tensor's principal value of largest size. A site's number counts its element's sites in the structure's order."], "caution": "Some of these results are doubtful; see the notes after them.", "structure": {"cell": {"a": 4.031, "b": 5.706, "c": 12.315}, "sites": [["Y", "2a", 0, 0, 0], ["Y", "4i", 0, 0, 0.3481], ["P", "2d", 0.5, 0, 0.5], ["Se", "4j", 0.5, 0, 0.1705]], "relaxed_in": "r²SCAN", "starting_structure": "a calculated one from the Alexandria database"}, "values": {"sites": {"Y1": {"Vzz_1e21_V_per_m2": -6.09, "asymmetry": 0.03}, "Y2": {"Vzz_1e21_V_per_m2": 2.15, "asymmetry": 0.29}, "P": {"Vzz_1e21_V_per_m2": 1.64, "asymmetry": 0.29, "Vzz_axis": "along b (towards a neighbouring Y)"}, "Se": {"Vzz_1e21_V_per_m2": -2.61, "asymmetry": 0.51}}}, "ground_state": {"method": "r²SCAN", "program": "dft", "energy_above_hull_meV_per_atom": 3, "magnetic_order": "none"}, "notes_on_the_results": {"notes": ["By Löwdin's projections, P's p orbital along the axis of Vzz holds 1.34 electrons, and the two across it 1.36 each on average. These counts move charge from anions to cations, so they compare only between sites with like neighbours, and to about 0.03 electron. In our tests an imbalance of under 0.2 electron followed the gradient poorly.", "At Y1, Y2 and Se, a coarser mesh of k-points may change the gradient by up to a quarter, or by 0.04 × 10²¹ V/m² where it is small."]}, "run_times": {"this_property": ["r²SCAN single point with electric field gradients (6 atoms, 3,000 k-points): 13 s on 16 vCPUs (AMD EPYC).", "r²SCAN single point with electric field gradients (6 atoms, 1,296 k-points): 23 s on 4 vCPUs (AMD EPYC).", "r²SCAN single point (6 atoms, 576 k-points): 18 s on 4 vCPUs (AMD EPYC).", "Together these used 6.2 vCPU-minutes."]}}